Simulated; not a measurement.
{"formula": "LiVO2", "space_group": "C2/m", "property": "Bader charges", "method": {"name": "r²SCAN+U (U = 1 eV on V), with Bader's analysis of the density", "program": "our DFT code", "known_error": "In our tests on over 100 crystals, our DFT code's and VASP's mean charges of an element differed by 0.01 e in the median, and by about 0.3 e at most, in perchlorates, where our DFT code's match a calculation with all the electrons."}, "notes": ["A Bader charge is not an oxidation state: in a salt it's usually smaller, and in an alloy it also counts how the atoms share the space.", "Our own script averages the atoms' charges, and gives any maximum of the density on a bond between two like atoms of a non-metal or metalloid to those atoms.", "The remaining notes are on the crystal's structure and ground state.", "In our tests on oxides, the gap in r²SCAN with a U missed measured ones by 0.5 eV on average, and was about as often too wide as too narrow.", "r²SCAN+U can choose the wrong magnetic order, or give one to a crystal that really has none.", "With a U, an order of the d orbitals can distort a crystal far more than it really does."], "caution": "The crystal's structure or ground state is in some doubt; see the notes after the results.", "values": {"mean_charges_e": {"Li": 0.9, "V": 1.89, "O": -1.4}, "mean_basin_volumes_Å3": {"Li": 2.9, "V": 7.6, "O": 12.6}}, "structure": {"cell": {"a": 5.087, "b": 2.905, "c": 5.153, "beta": 110.09}, "sites": [["Li", "2a", 0, 0, 0], ["V", "2d", 0, 0.5, 0.5], ["O", "4i", 0.2402, 0, 0.7315]], "relaxed_in": "r²SCAN+U (U = 1 eV on V)", "starting_structure": "a calculated one from the Materials Project"}, "ground_state": {"method": "r²SCAN+U", "program": "our DFT code", "energy_above_hull_meV_per_atom": 0, "magnetic_order": "antiferromagnetic", "kind_of_order_is_decided_in_this_method": false}, "notes_on_the_results": {"notes": ["The remaining notes are on the crystal's structure and ground state.", "The crystal's relaxation began in space group R-3m with 4 atoms in the primitive cell, and didn't keep that symmetry.", "The magnetic order is undecided, since the states that were compared may fill their orbitals differently."]}, "run_times": {"this_property": ["Our DFT code, r²SCAN+U single point with Bader charges (8 atoms, 560 k-points, spin-polarised): 13 s on 16 vCPUs (AMD EPYC)."]}}